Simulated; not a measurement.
{"formula": "Sc5CoPd2", "space_group": "Pbam", "property": "plasma frequency and Fermi velocity", "method": {"name": "r²SCAN", "program": "The DFT code and BoltzTraP2 26.3.1", "known_error": "In our tests on 28 metals, its plasma frequencies missed the measured ones by 13% in the median and were mostly too high, most of all in the magnets Fe and FeSn, at 1.7 and 2.6 times the measured."}, "notes": ["BoltzTraP2 interpolated the bands from 1365 irreducible k-points. The sums over the Fermi surface are at 300 K, without spin–orbit coupling. The plasma frequency is Drude's, unscreened. All electrons are taken to have one mean free path λ, which isn't calculated. Correlations that make electrons heavier are left out.", "These are the figures of the magnetic order that is given, and can change much with that order.", "The remaining notes are on the crystal's structure and ground state.", "r²SCAN puts the magnetic metals Cr, Fe and Co too low in energy beside many of their compounds, so one that has been made can seem unstable, most of all where that element is among its competing phases.", "r²SCAN can give a metal moments that are too large, or that the real one lacks, and can choose the wrong order."], "caution": "The crystal's structure or ground state is in some doubt; see the notes after the results.", "structure": {"cell": {"a": 5.897, "b": 11.158, "c": 4.575}, "sites": [["Sc", "2a", 0, 0, 0], ["Sc", "4g", 0.1497, 0.283, 0], ["Sc", "4h", 0.1661, 0.6068, 0.5], ["Co", "2c", 0, 0.5, 0], ["Pd", "4h", 0.1398, 0.8722, 0.5]], "relaxed_in": "r²SCAN", "starting_structure": "a calculated one from the Alexandria database"}, "values": {"plasma_frequency_eV": 1.97, "rms_fermi_velocity_1e5_m_per_s": 2.15, "resistivity_times_mean_free_path_1e-16_ohm_m2": 29.4, "lowest_plasma_frequency_eV": 1.53, "highest_plasma_frequency_eV": 2.54, "resistivity_times_mean_free_path_along_best_axis_1e-16_ohm_m2": 18.4, "resistivity_times_mean_free_path_along_worst_axis_1e-16_ohm_m2": 44.6}, "ground_state": {"method": "r²SCAN", "program": "dft", "energy_above_hull_meV_per_atom": 51, "magnetic_order": "antiferromagnetic", "kind_of_order_is_decided_in_this_method": false}, "notes_on_the_results": {"notes": ["The plasma frequency is 2.54 eV along c, 1.67 along a and 1.53 along b, with a root mean square of 1.97. On their own k-mesh, these sums have 0.60 states per eV and atom at the Fermi level.", "The resistivity times λ is 18.4 × 10⁻¹⁶ Ω m² along c, 39.4 along a and 44.6 along b, with a harmonic mean of 29.4.", "The remaining notes are on the crystal's structure and ground state.", "The magnetic order is undecided, since the lowest states are too close to rank with confidence."]}, "run_times": {"this_property": ["r²SCAN single point with band energies, 11 runs (16 atoms, 288 k-points, spin-polarised): from 39 s (bands at 76 k-points) to 2.6 min (bands at 320 k-points) on 16 vCPUs, summing to 14 min.", "BoltzTraP2, band interpolation and Boltzmann transport, 4 runs (16 atoms, 18 bands): from 6 s (76 irreducible k-points) to 17 s (1,365 irreducible k-points) on 4 vCPUs (AMD EPYC), summing to 38 s.", "Together these used 3.8 vCPU-hours."]}}